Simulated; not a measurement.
{"material": "amorphous Sb₁₆S₈₄", "nominal_atomic_percent": {"S": 84.0, "Sb": 16.0}, "how_its_cells_were_made": "A learned potential (a NEP) cooled 6 melts of about 100 atoms (starting temperature 1200 K) at 0.7 K/ps, under 0.3 GPa, and another, PET-MAD, annealed them. VASP, in r²SCAN+rVV10 without spin, then relaxed each glass's atoms and volume at 0 K. The melts were cooled under a load, which was chosen to bring six trial glasses near their measured densities. So fast a quench leaves more disorder than a real glass has, and the composition may really crystallise or unmix.", "cell": "Number 4 of 6. One cell's values scatter about the glass's.", "atoms_in_the_cell": {"S": 84, "Sb": 16}, "structure": {"method": "A learned potential's quench, last relaxed in r²SCAN+rVV10 by our DFT code.", "cubic_cell_side_angstrom": 13.972, "positions_angstrom": {"S": [[7.56, 7.34, 9.35], [3.0, 13.16, 9.42], [11.93, 10.63, 0.68], [9.62, 9.82, 3.6], [2.95, 13.03, 1.11], [12.85, 2.99, 9.23], [1.54, 12.8, 6.46], [6.47, 12.54, 1.63], [6.32, 4.48, 2.29], [1.88, 7.68, 10.29], [8.03, 6.36, 11.21], [0.48, 4.97, 11.88], [6.14, 6.51, 11.92], [10.12, 12.6, 8.16], [9.88, 4.29, 6.83], [12.98, 10.7, 8.98], [9.01, 11.67, 13.34], [4.11, 11.76, 4.33], [9.5, 1.65, 1.03], [0.25, 10.54, 10.62], [3.77, 0.59, 0.07], [12.48, 12.12, 13.5], [5.13, 13.68, 6.83], [10.91, 0.8, 11.98], [9.08, 7.29, 8.02], [5.64, 6.65, 6.99], [4.91, 7.43, 1.69], [9.54, 11.89, 11.27], [9.01, 10.11, 10.45], [2.45, 1.83, 7.64], [13.48, 2.44, 3.76], [11.13, 4.32, 12.39], [2.3, 10.05, 13.58], [9.3, 5.8, 1.34], [11.71, 13.31, 2.88], [10.72, 8.94, 10.68], [2.06, 9.74, 10.09], [7.09, 0.29, 12.46], [8.03, 8.51, 3.65], [4.99, 3.31, 13.07], [12.57, 8.66, 4.37], [5.26, 11.7, 11.45], [11.86, 4.9, 6.86], [3.75, 11.21, 0.35], [1.75, 9.24, 5.74], [8.78, 5.96, 6.44], [3.65, 4.82, 13.52], [12.37, 4.96, 8.83], [11.82, 8.97, 8.95], [12.62, 6.43, 0.85], [7.78, 4.46, 0.89], [1.83, 8.64, 1.2], [8.97, 1.85, 9.69], [10.98, 1.37, 6.43], [12.86, 4.45, 3.66], [1.52, 5.58, 5.72], [5.0, 8.56, 7.09], [11.47, 13.46, 6.78], [6.56, 9.76, 6.42], [2.53, 4.14, 2.64], [5.78, 8.43, 12.61], [2.15, 2.32, 5.71], [6.61, 2.36, 7.65], [9.72, 1.36, 4.61], [5.15, 1.28, 3.67], [6.47, 9.66, 4.34], [3.43, 8.7, 2.42], [4.71, 4.24, 5.16], [1.98, 2.08, 10.94], [2.07, 4.08, 0.6], [0.03, 1.93, 5.63], [9.94, 10.02, 13.96], [6.33, 8.48, 0.63], [10.79, 9.3, 5.22], [2.39, 6.98, 8.44], [5.22, 6.19, 4.97], [9.91, 13.5, 3.81], [13.34, 1.87, 0.56], [0.77, 11.54, 3.12], [3.25, 12.36, 11.21], [8.31, 12.64, 7.21], [7.52, 3.23, 9.23], [6.0, 11.46, 9.65], [4.13, 4.5, 9.71]], "Sb": [[13.15, 2.76, 11.88], [6.24, 13.05, 4.08], [3.65, 11.75, 7.26], [8.84, 2.06, 12.43], [6.75, 13.93, 8.68], [0.97, 5.92, 3.35], [11.49, 0.37, 0.5], [6.74, 3.06, 4.32], [1.79, 3.78, 9.11], [0.49, 7.49, 6.88], [11.35, 4.31, 1.17], [6.22, 0.84, 0.79], [4.45, 2.38, 10.79], [2.18, 13.33, 4.08], [13.83, 10.73, 5.24], [12.55, 6.38, 12.36]]}}, "density": {"method": "The volume that VASP's r²SCAN+rVV10 gave after the learned potential's quench.", "known_error": "It was about 4% under the measured density in 32 chalcogenide glasses and films.", "g_per_cm3": 2.83}, "thermal_conductivity": {"method": "Calculated by the harmonic theory of Allen and Feldman, in r²SCAN+rVV10 without spin, by our plane-wave PAW DFT code. That relaxed the cell's atoms again at its volume, to 0.003 eV/Å, and found its force constants by perturbation theory, at 300 eV and Γ. They were interpolated to 4×4×4 wavevectors. The long-ranged forces of the Born charges are left out in this cell, where the filled and empty levels at that k-point, which may be a defect's, lie within 0.5 eV, and the levels there are smeared by 0.05 eV. A mode's diffusivity sums its couplings to the others by the heat flux, and we gave that sum's delta function a Gaussian's standard deviation of 0.57 meV, which is four spacings of the lower half of the modes. The modes have Bose–Einstein statistics, and the structure is frozen at every temperature. Anharmonicity, the long free paths of sound waves, any electrons' heat and a film's interfaces are left out.", "known_error": "It usually reads low, and it failed its check on changes. For about 35 chalcogenide glasses and films at room temperature, it gave a median of about 0.75 of the measured value, and 0.6 to 1.15 for eight in ten. Most bulk selenides read about 0.7, as did Ge₂Sb₂Te₅, the best-measured film, while one laboratory's films and two Te-rich glasses mostly read high. It followed the changes among bulk Ge–Ga–Se glasses, but among like tellurides it did worse than assuming none. Other temperatures are unchecked, and many such glasses soften or crystallise below 600 K.", "at_300_k_w_per_m_k": 0.16, "along_x_y_and_z_at_300_k_w_per_m_k": [0.157, 0.139, 0.183], "by_temperature_w_per_m_k": {"100 K": 0.141, "150 K": 0.151, "200 K": 0.156, "250 K": 0.158, "300 K": 0.16, "400 K": 0.161, "500 K": 0.162, "600 K": 0.162}}, "run_times": ["r²SCAN+rVV10 relaxation, perturbation theory and Allen–Feldman sums in our DFT code (100 atoms): 547 s on 16 vCPUs (AMD EPYC)."]}